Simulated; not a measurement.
{"formula": "RbAgZn2Cl6", "space_group": "C2/c", "property": "band gap", "method": {"name": "HSE06, without phonons or spin–orbit coupling, but for the values that name the coupling", "program": "dft"}, "notes": ["Coordinates of k are in the reciprocal axes of the conventional cell."], "structure": {"cell": {"a": 12.86, "b": 14.241, "c": 6.151, "beta": 97.16}, "sites": [["Rb", "4e", 0, 0.1073, 0.25], ["Ag", "4e", 0, 0.6904, 0.25], ["Zn", "8f", 0.1982, 0.4213, 0.237], ["Cl", "8f", 0.118, 0.2917, 0.0938], ["Cl", "8f", 0.1296, 0.0921, 0.7433], ["Cl", "8f", 0.1412, 0.4381, 0.5786]], "relaxed_in": "r²SCAN+rVV10", "starting_structure": "a calculated one from the Alexandria database"}, "values": {"band_gap_eV": 4.55, "gap_type": "indirect", "valence_top_at": "zone-boundary point k = (0, 1, 0)", "conduction_bottom_at": "Γ", "least_direct_gap_eV": 4.61, "least_direct_gap_at": "Γ", "band_gap_with_spin_orbit_eV": 4.53}, "ground_state": {"method": "r²SCAN+rVV10", "program": "dft", "energy_above_hull_meV_per_atom": 42, "band_gap_eV": 3.48, "magnetic_order": "none"}, "notes_on_the_results": {"notes": ["The gap with spin–orbit coupling is HSE06's, less the 0.02 eV that the coupling takes from the gap in r²SCAN on this structure."], "on_the_method": {"known_error": "In our tests on ten ionic halides to which it gave 4 to 6 eV, HSE06 was 1.1 to 2.6 eV narrower than the measured band gap."}}, "run_times": {"this_property": ["HSE06 single point with band energies (20 atoms, 12 k-points, bands at 3 k-points): 49 s on 16 vCPUs (Intel Xeon).", "r²SCAN single point (20 atoms, 24 k-points): 17 s on 4 vCPUs (Intel Xeon).", "r²SCAN single point (20 atoms, 72 k-points): 20 s on 16 vCPUs (Intel Xeon).", "r²SCAN single point with band energies, 2 runs (20 atoms, 24 k-points): 8 s (bands at 11 k-points) and 25 s (bands at 67 k-points) on 16 vCPUs (Intel Xeon).", "r²SCAN+SOC single point with band energies (20 atoms, 24 k-points, with a search for the band edges over many further k-points): 27 s on 16 vCPUs (Intel Xeon).", "Together these used 36 vCPU-minutes.", "Of these, the runs added for a study of the band edges with spin–orbit coupling (methods run: r²SCAN, r²SCAN+SOC) used 22 vCPU-minutes.", "A calculation may also rest on runs that weren't added for it."]}}